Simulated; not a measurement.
{"formula": "Cs3Ce2ScS6", "space_group": "C2/m", "property": "effective masses", "method": {"name": "r²SCAN+rVV10 without spin–orbit coupling or phonons, as the bare bands' conductivity masses, averaged over each edge's carriers at 300 K", "program": "The DFT code and BoltzTraP2 26.3.1", "known_error": "We have no test on magnets or on bands as narrow as its holes', whose masses depend strongly on the functional, and whose real carriers often hop as small polarons."}, "notes": ["A carrier's mass is the harmonic mean over directions.", "The distance to the next band is the least at one k-point, among the states within 0.1 eV of the edge.", "A density-of-states mass is that of one band with both spins which would hold as many carriers.", "The moments are held in their order, which a real crystal may have lost at 300 K. Another order, even of nearly the same energy, can halve or double a heavy mass.", "Values are capped at 50 mₑ. A heavier mass is only rough, and the interpolation's noise can make it far too light.", "Coordinates of k are in the reciprocal axes of the conventional cell.", "The remaining notes are on the crystal's structure and ground state.", "r²SCAN leaves the 4f electron of trivalent Ce at the Fermi level, which can make an insulator a metal. A partly filled 4f shell has several states in r²SCAN, and a calculation can end in one that is up to 0.1 eV per atom above the lowest.", "Beside the open 4f shell of trivalent Ce, Eu or Yb, the gap in r²SCAN+rVV10 usually opens at the 4f levels, and was 4 to 8 times too narrow in our tests on five oxides.", "r²SCAN+rVV10 can choose the wrong magnetic order, or give one to a crystal that really has none."], "caution": "Some of these results are doubtful; see the notes after them.", "values": {"electron_mass_mₑ": 0.67, "electron_masses_by_direction_mₑ": {"along b": 0.63, "at 6° from the normal to the bc plane": 0.65, "at 6° from c": 0.73}, "electron_density_of_states_mass_mₑ": 0.85, "effective_density_of_conduction_states_at_300_K_per_cm3": 2e+19, "conduction_bottom_at": "zone-boundary point k = (0, 1, 0)", "distance_to_the_next_conduction_band_of_its_spin_eV": 0.31, "distance_to_the_conduction_bottom_of_the_other_spin_eV": 0.08, "hole_mass_mₑ": "over 50", "hole_masses_by_direction_mₑ": {"along b": 36, "along a": 36, "normal to the ab plane": "over 50"}, "hole_density_of_states_mass_mₑ": 13, "effective_density_of_valence_states_at_300_K_per_cm3": 1.2e+21, "valence_top_at": "Γ", "distance_to_the_next_valence_band_of_its_spin_eV": 0.0, "distance_to_the_valence_top_of_the_other_spin_eV": 2.0}, "structure": {"cell": {"a": 7.145, "b": 12.371, "c": 8.346, "beta": 106.59}, "sites": [["Cs", "2a", 0, 0, 0], ["Cs", "4g", 0, 0.3299, 0], ["Ce", "4h", 0, 0.1664, 0.5], ["Sc", "2d", 0, 0.5, 0.5], ["S", "4i", 0.2499, 0, 0.6841], ["S", "8j", 0.2164, 0.3444, 0.682]], "relaxed_in": "r²SCAN+rVV10", "starting_structure": "a calculated one from the Alexandria database"}, "ground_state": {"method": "r²SCAN+rVV10", "program": "dft", "energy_above_hull_meV_per_atom": 22, "magnetic_order": "ferromagnetic", "kind_of_order_is_decided_in_this_method": false}, "notes_on_the_results": {"notes": ["Holes, whose edge lies at Γ: 35.6 mₑ along b, 36.3 along a and 1200 normal to the ab plane, with a harmonic mean of 53. Their density-of-states mass, that of one band with both spins which would hold as many carriers as all their valleys do, is 13.4 mₑ. At the edge's own wavevector, the next band of its spin lies 0.10 eV lower. Among the states within 0.1 eV of the edge, that vertical distance falls to zero. The other spin's edge lies about 2.00 eV lower.", "The gap of these bands, 0.45 eV, is well under HSE06's, 2.67, so their edges may be other states than the real ones, or have other shapes.", "The conduction band may be cerium's 4f, which r²SCAN misplaces.", "The remaining notes are on the crystal's structure and ground state.", "The magnetic order is undecided, since the lowest states are too close to rank with confidence.", "The gap depends on the order: in r²SCAN+rVV10 and on the same k-points, another state, with opposed spins and no net moment, has a gap that is 0.08 eV wider."]}, "run_times": {"this_property": ["r²SCAN+rVV10 single point with band energies, 6 runs (12 atoms, 108 k-points, spin-polarised): from 31 s (bands at 55 k-points) to 2.7 min (bands at 320 k-points) on 16 vCPUs, summing to 9.5 min.", "BoltzTraP2, band interpolation and Boltzmann transport (12 atoms, 8 bands, 538 irreducible k-points): 5 s on 4 vCPUs (AMD EPYC).", "Together these used 2.5 vCPU-hours."]}}